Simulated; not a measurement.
{"formula": "NiRhIr", "space_group": "C2/m", "property": "magnetic moments under pressure", "method": {"name": "r²SCAN, from cells of slightly less and more volume with the shape and atoms relaxed, at 0 K", "program": "dft", "known_error": "In our tests of r²SCAN on three strongly magnetic metals, the net moment's fall with pressure was within 12% of the measured one in two of them, but three times too small in YFe₂, and in 29 crystals whose d ln m/d ln V was 1 or more, another meta-GGA found no magnetic order in half, and typically differed by a factor of two in the rest."}, "notes": ["The values leave out spin–orbit coupling."], "caution": "The crystal's structure or ground state is in some doubt; see the notes after the results.", "structure": {"cell": {"a": 8.442, "b": 3.729, "c": 5.224, "beta": 109}, "sites": [["Ni", "4i", 0.169, 0, 0.0798], ["Rh", "4i", 0.4989, 0, 0.2439], ["Ir", "4i", 0.167, 0, 0.5829]], "relaxed_in": "r²SCAN", "starting_structure": "a calculated one from the Alexandria database"}, "values": {"log_moment_slope_with_log_volume": 9.65, "hydrostatic_bulk_modulus_GPa": 262}, "ground_state": {"method": "r²SCAN", "program": "dft", "energy_above_hull_meV_per_atom": 49, "magnetic_order": "ferromagnetic", "kind_of_order_is_decided_in_this_method": false}, "notes_on_the_results": {"notes": ["With 2% less and more volume (steps of 0.02 in ln V), and the shape and atoms relaxed, in the same magnetic order, the pressure changes by +5.50 and −4.97 GPa, which is a bulk modulus of 262 GPa. Each 1% of volume changes a by 0.28%, b by 0.28% and c by 0.35%, and the angles too.", "The integral of the spin density's size, which is 0.39 μB per atom, changes by −20.31% when squeezed and by +18.28% when stretched, so d ln m/d ln V is 9.65. The net moment changes by −0.206 and +0.186 μB per formula unit.", "The remaining notes are on the crystal's structure and ground state.", "The magnetic order is undecided, since the lowest states are too close to rank with confidence. DFT often gives a metal weak moments that the real one lacks, so this one's may not be real."]}, "run_times": {"this_property": ["r²SCAN relaxation in a fixed cell, 9 runs (6 atoms, 1,280 k-points, spin-polarised): from 25 s to 60 s (both of those: 2 steps) on 16 vCPUs (Intel Xeon), summing to 6.8 min."]}}